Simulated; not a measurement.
{"formula": "VPt2", "space_group": "Immm", "property": "relaxed structure and ground state", "method": {"name": "OFR2", "program": "VASP 6.6.1", "in_general": "The crystal is relaxed with density functional theory in VASP, a plane-wave PAW code, using OFR2, a meta-GGA functional that takes the density's Laplacian in place of the orbitals' kinetic energy, with spin. DFT starts from a learned potential's guess (PET-MAD or PET-OMat) where that lies near the starting structure, and from the starting structure too where the guess goes far. A few collinear magnetic orders are tried wherever a moment survives, and the relaxation keeps the starting symmetry unless such an order lowers it. All this is at 0 K, for perfectly ordered crystals, without zero-point energy, spin–orbit coupling, a Hubbard U or long-range dispersion forces. VASP gives the energies, forces and stresses, and our own optimiser moves the atoms and the cell, with the stress corrected for the finite cutoff. In our tests 14 of 17 magnets with up to four atoms gave a result, for 4 to 38 core-hours each, and most larger ones hadn't after three hours on 16 CPUs. Its stress missed its energy's slope by enough to move the volumes of elemental H, Mn and Fe by 4 to 5%, and its forces on Zr were noisy by up to 0.08 eV/Å. Two elements that it doesn't take here converged in it to energies that seem too low by over 0.1 eV per atom, and a compound could do the same.", "caveats": ["In our tests this functional took one or more elements, which it isn't run on, to energies that seem too low by over 0.1 eV per atom. A compound could do the same."]}, "values": {"volume_Å3_per_atom": 14.24, "density_g_per_cm3": 17.14, "formation_energy_eV_per_atom": -0.589, "band_gap_eV": 0.0, "magnetic_order": "none"}, "structure": {"cell": {"a": 2.714, "b": 3.776, "c": 8.338}, "sites": [["V", "2a", 0, 0, 0], ["Pt", "4i", 0, 0, 0.3396]], "relaxed_in": "OFR2", "starting_structure": "a measured one from the Crystallography Open Database", "before_relaxation": {"space_group": "Immm", "cell": {"a": 2.73, "b": 3.8, "c": 8.323}, "sites": [["V", "2a", 0, 0, 0], ["Pt", "4i", 0, 0, 0.341]]}}, "measured": ["Measured at an unlisted temperature: a = 2.730 Å, b = 3.800 Å and c = 8.323 Å (Giessen and Grant, Journal of the Less-Common Metals 8, 114, 1965; COD 1538092). The relaxed volume is 1.0% smaller. In the measured cell, the relaxed fractional coordinates put every atom within 0.02 Å of its measured place."], "notes_on_the_results": {"notes": ["Relaxed VPt₂: space group Immm, 3 atoms in the primitive cell, 14.24 Å³ per atom, 17.14 g/cm³", "Neighbours: V has 10 Pt (8 at 2.68 and 2 at 2.83 Å) and 2 V at 2.71 Å [cuboctahedron]. Pt has 7 Pt (1 at 2.67, 2 at 2.71 and 4 at 2.76 Å) and 5 V (4 at 2.68 and 1 at 2.83 Å) [cuboctahedron].", "Formation energy: −0.589 eV per atom, from bcc V (space group Im-3m) and fcc Pt (space group Fm-3m).", "Magnetism: no moments. No lower state came from starting with parallel or opposed spins.", "Band gap (OFR2): none, so it is a metal. The density of states at the Fermi level, averaged over about 0.1 eV, is 0.67 per eV per atom."]}, "run_times": {"this_calculation": ["VASP, OFR2 single point, 7 runs (light settings): from 45 s (3 atoms, 540 k-points) to 3.4 min (6 atoms, 270 k-points, spin-polarised) on 4 vCPUs, summing to 12 min.", "VASP, OFR2 single point, 3 runs (6 atoms, 288 k-points, spin-polarised, light settings): 2.2 to 2.8 min each on 16 vCPUs, summing to 7.5 min.", "The learned potential PET-OMat, finite-difference Hessian to precondition DFT's relaxation, 2 runs (3 atoms): 7 to 12 s each on 4 vCPUs (AMD EPYC).", "VASP, OFR2 relaxation, 2 runs (3 atoms): 1.7 min (480 k-points, 3 steps) and 5.1 min (2,560 k-points, 4 steps) on 16 vCPUs (AMD EPYC).", "VASP, OFR2 single point with band energies (3 atoms, 1,125 k-points, bands at 408 k-points): 1.9 min on 16 vCPUs (AMD EPYC).", "Together these used 5.1 vCPU-hours."]}}